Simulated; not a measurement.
{"material": "amorphous SiO₂/largely crystalline HfO₂ with an oxide layer of 50% Al and 50% Ga", "family": "dipole layers between amorphous silica and largely crystalline hafnia", "design": {"dopant": "Ga", "codopant": "Al", "share": 50}, "added_cations_1e14_per_cm2": {"Al": 3.63, "Ga": 3.63}, "method": "Learned potentials made this structure. NEP89 quenched the two films, and PET-MAD relaxed them, and then, with every mass set to 25 u, melted the middle of the stack at 5000 K, held it at 3200 K for 4.5 ps, cooled it to 1400 K in 9 ps and then to 100 K, and relaxed it. r²SCAN at 500 eV (PAW, Γ point, dipole correction) then relaxed it for up to 12 steps, towards 0.12 eV/Å. Atoms tagged 0 stayed where the potentials put them, and those tagged 2 moved as one body. The undoped stacks' and crystalline oxides' values were calculated beforehand in the DFT code, with the same PAW files. A threshold shift is the vacuum step of a blank, which is the same stack with a layer of HfO₂, less this stack's.", "check_against_measurements": "This method missed its check: for six elements, differences between mean shifts were 0.32 V off, where 0.25 was allowed and predicting no change gives 0.44. That supports a large change's direction, and not its size. The other quantities are unchecked. Measured with Al alone, in other stacks: +40 mV for each 10¹⁴/cm² (Suarez-Segovia et al., IEEE Electron Device Letters), and +0.12 V for 0.56 nm of its oxide (Zheng et al., IEEE Transactions on Electron Devices, 2022). No measured shift was compared for Ga.", "limits": "There is no silicon channel, gate metal or fixed charge, and the layer was put at the interface by hand. The potentials have no explicit long-range electrostatics. PET-MAD's energies favour large dipoles more than r²SCAN's do, so it probably exaggerates differences between layers. The slab's free faces can set its gap. The melt's height is fixed by an assumed volume for each oxide, which the added thickness mostly repeats.", "note": "This is one small glass. Its step scatters from glass to glass by 0.6 to 1.2 V, depending on the layer, so only the mean of many is a prediction. A state's shares are as the DFT code divides it among the atoms, and another division would give other shares.", "zero_of_the_shifts": "The blank only adds HfO₂ to HfO₂, which should shift nothing, yet its vacuum step lies 0.26 ± 0.05 V from that of the stack with no layer, for an unknown cause. So the zero of these shifts is unsure by about that much, and those from the blank were mostly more negative than the measured ones.", "threshold_shift_of_all_cells_V": {"mean": 0.173, "standard_error": 0.076, "cells": 128, "mean_from_the_stack_with_no_layer": 0.437}, "r2SCAN": {"vacuum_step_hafnia_less_silica_eV": -0.893, "slab_gap_eV": 3.924, "highest_filled_state_shares": {"O": 0.95, "Si": 0.0, "Hf": 0.05, "Ga": 0.0, "Al": 0.0}, "lowest_empty_state_shares": {"O": 0.56, "Si": 0.02, "Hf": 0.24, "Ga": 0.15, "Al": 0.03}, "threshold_shift_V": -0.782, "largest_force_left_eV_per_angstrom": 0.06, "dopants": {"Al": {"effective_coordination_number": 4.15, "oxygen_bond_angstrom": 1.773, "share_of_its_oxygens_on_Si": 0.33, "share_of_its_oxygens_on_Hf": 0.58}, "Ga": {"effective_coordination_number": 3.87, "oxygen_bond_angstrom": 1.868, "share_of_its_oxygens_on_Si": 0.31, "share_of_its_oxygens_on_Hf": 0.75}}, "Si_O_Si_bridges": 42, "oxygens_on_one_Si": 13, "O_O_bonds": 0}, "structure_from_the_learned_potentials": {"cell_angstrom": [10.5, 10.5, 29.0], "elements": "O O O Si O O O Si Si Si O O O O Si O O O O O O O O O O Si Si O O O Si Si O Si O O Si O O O Si Si Si O Si O O Si O O O O O O O O Si O Si O O Si Si O Si O Si Si O Si O O O Hf O O Hf O O Hf O O O Hf O O Hf Hf Hf O O Hf Hf O O O Hf Hf O O O O O O O Hf O Hf Hf Hf O O O O O O O Hf O O Hf O O Hf O Hf O O O Hf Hf O Hf O O O O O O O O Hf Hf O O Ga Ga O O O Ga Al O O Al O O O O Al O Al Ga O", "tags": "10011101101011011000001010011010111000100000101001110010001011000011011122122111111212222111221121222212211112121222111122112111111121211222212111111111111111111111", "positions_angstrom": [[8.981, 0.179, 11.757], [8.244, 7.063, 5.355], [1.873, 1.411, 7.174], [4.355, 7.28, 12.38], [7.532, 7.863, 17.646], [5.628, 6.941, 11.396], [1.326, 9.439, 7.444], [6.941, 5.951, 11.278], [9.677, 2.633, 9.746], [7.905, 9.722, 8.651], [6.775, 1.647, 12.04], [9.821, 8.393, 6.634], [8.053, 6.56, 12.278], [3.358, 8.456, 11.872], [4.308, 3.884, 6.564], [0.189, 2.017, 10.865], [5.539, 3.249, 10.343], [9.495, 9.501, 8.98], [7.973, 9.884, 5.44], [5.726, 4.216, 5.84], [7.394, 2.097, 5.708], [3.8, 10.243, 7.669], [6.637, 4.722, 15.263], [7.485, 3.846, 7.757], [7.378, 5.742, 9.711], [7.238, 3.66, 6.144], [0.405, 1.994, 6.924], [1.244, 4.816, 12.389], [8.585, 1.992, 18.266], [1.698, 5.361, 7.91], [7.973, 8.669, 16.219], [2.68, 9.256, 8.291], [3.065, 3.915, 10.597], [2.657, 9.857, 11.389], [8.221, 2.012, 10.03], [7.784, 0.582, 7.77], [1.443, 4.853, 6.38], [3.001, 4.612, 5.869], [3.594, 5.853, 12.51], [8.394, 4.509, 5.366], [8.338, 4.94, 8.615], [3.43, 1.327, 7.564], [1.965, 6.646, 8.85], [0.536, 7.417, 8.907], [10.478, 0.8, 11.941], [4.382, 4.26, 8.168], [9.448, 4.229, 9.604], [0.031, 8.687, 8.036], [7.431, 8.528, 7.612], [2.425, 9.716, 9.805], [3.619, 0.552, 11.815], [3.924, 9.292, 15.87], [0.649, 3.451, 6.287], [0.347, 5.81, 5.577], [7.128, 10.089, 10.048], [4.195, 2.248, 6.477], [9.213, 5.822, 5.892], [9.158, 5.789, 7.519], [5.908, 3.071, 11.905], [9.852, 1.128, 6.044], [1.135, 10.179, 11.946], [2.517, 5.163, 11.489], [8.248, 0.815, 6.216], [3.086, 7.684, 8.231], [8.273, 8.459, 6.197], [10.147, 2.132, 8.319], [0.019, 7.572, 15.646], [4.161, 3.378, 9.529], [3.798, 1.894, 9.036], [7.712, 0.82, 10.976], [2.28, 6.291, 10.361], [7.617, 7.01, 15.474], [9.319, 0.957, 21.369], [5.396, 9.793, 22.07], [0.475, 4.31, 17.669], [4.122, 2.651, 23.267], [5.595, 6.114, 21.757], [0.404, 2.513, 19.727], [9.434, 8.732, 15.443], [4.324, 4.134, 19.167], [10.124, 6.23, 14.683], [2.103, 6.771, 20.033], [3.821, 2.846, 15.746], [3.015, 7.676, 23.014], [10.345, 1.5, 13.409], [1.227, 4.327, 21.574], [5.489, 2.581, 21.727], [7.949, 0.914, 22.905], [0.558, 6.323, 21.557], [7.47, 2.016, 15.305], [8.061, 5.318, 18.3], [5.773, 2.962, 15.961], [2.775, 4.33, 22.876], [3.576, 9.631, 23.462], [9.068, 3.754, 21.016], [7.391, 6.803, 20.696], [0.157, 2.525, 21.834], [1.592, 1.262, 18.681], [6.194, 8.062, 22.559], [7.044, 5.901, 23.254], [3.981, 4.234, 21.231], [6.51, 4.299, 21.35], [5.651, 4.148, 17.555], [8.909, 9.435, 22.867], [1.321, 8.271, 22.104], [1.267, 6.194, 18.335], [2.36, 5.541, 15.441], [3.262, 7.369, 15.927], [9.438, 3.864, 19.016], [8.17, 7.535, 22.428], [8.379, 9.305, 19.915], [9.318, 2.584, 23.387], [10.358, 7.18, 17.25], [1.644, 2.66, 23.439], [1.746, 6.085, 23.318], [1.299, 0.668, 21.899], [5.12, 9.415, 19.682], [8.62, 7.268, 19.254], [1.633, 1.511, 16.691], [5.059, 6.071, 19.619], [10.406, 9.764, 21.305], [4.049, 7.704, 21.355], [9.748, 7.782, 20.974], [6.618, 5.981, 16.976], [6.333, 10.471, 23.645], [8.128, 5.639, 14.031], [3.24, 0.19, 18.298], [3.022, 5.217, 17.916], [2.527, 7.794, 17.747], [3.99, 7.706, 19.227], [2.223, 3.776, 16.658], [4.933, 7.043, 17.118], [8.081, 4.227, 22.752], [6.945, 9.487, 15.302], [6.612, 0.852, 21.34], [0.264, 10.314, 19.29], [4.764, 7.718, 13.923], [6.843, 2.666, 23.235], [9.474, 5.96, 22.764], [3.999, 0.854, 21.391], [4.2, 5.942, 23.276], [3.594, 0.72, 16.205], [2.874, 1.05, 23.038], [5.26, 2.369, 19.635], [9.014, 3.929, 13.808], [5.336, 9.373, 14.627], [8.871, 0.217, 18.974], [5.404, 1.228, 17.153], [1.48, 8.04, 15.212], [2.455, 1.024, 14.358], [1.014, 5.043, 14.155], [8.968, 2.317, 14.321], [4.955, 0.669, 14.453], [10.186, 5.794, 19.639], [0.917, 1.652, 14.929], [6.693, 4.518, 12.156], [9.82, 1.593, 15.717], [2.861, 2.862, 18.519], [8.365, 10.135, 17.214], [3.847, 1.402, 13.291], [4.711, 2.912, 12.962], [8.395, 1.251, 16.621], [4.942, 0.654, 18.989], [1.086, 3.411, 14.979]]}, "structure_after_r2SCAN": {"cell_angstrom": [10.5, 10.5, 29.0], "elements": "O O O Si O O O Si Si Si O O O O Si O O O O O O O O O O Si Si O O O Si Si O Si O O Si O O O Si Si Si O Si O O Si O O O O O O O O Si O Si O O Si Si O Si O Si Si O Si O O O Hf O O Hf O O Hf O O O Hf O O Hf Hf Hf O O Hf Hf O O O Hf Hf O O O O O O O Hf O Hf Hf Hf O O O O O O O Hf O O Hf O O Hf O Hf O O O Hf Hf O Hf O O O O O O O O Hf Hf O O Ga Ga O O O Ga Al O O Al O O O O Al O Al Ga O", "tags": "10011101101011011000001010011010111000100000101001110010001011000011011122122111111212222111221121222212211112121222111122112111111121211222212111111111111111111111", "positions_angstrom": [[9.091, 0.173, 11.782], [8.244, 7.063, 5.355], [1.873, 1.411, 7.174], [4.494, 7.241, 12.352], [7.908, 7.642, 17.69], [5.757, 6.898, 11.375], [1.326, 9.439, 7.444], [7.064, 5.906, 11.3], [9.72, 2.631, 9.756], [7.905, 9.722, 8.651], [6.836, 1.594, 12.019], [9.821, 8.393, 6.634], [8.193, 6.488, 12.297], [3.502, 8.434, 11.876], [4.308, 3.884, 6.564], [0.256, 2.007, 10.857], [5.597, 3.216, 10.312], [9.495, 9.501, 8.98], [7.973, 9.884, 5.44], [5.726, 4.216, 5.84], [7.394, 2.097, 5.708], [3.8, 10.243, 7.669], [6.974, 4.594, 15.233], [7.485, 3.846, 7.757], [7.432, 5.757, 9.712], [7.238, 3.66, 6.144], [0.405, 1.994, 6.924], [1.349, 4.798, 12.416], [9.018, 1.77, 18.292], [1.698, 5.361, 7.91], [8.269, 8.511, 16.277], [2.68, 9.256, 8.291], [3.133, 3.916, 10.598], [2.782, 9.825, 11.38], [8.286, 1.976, 10.046], [7.784, 0.582, 7.77], [1.443, 4.853, 6.38], [3.001, 4.612, 5.869], [3.695, 5.84, 12.471], [8.394, 4.509, 5.366], [8.338, 4.94, 8.615], [3.43, 1.327, 7.564], [1.965, 6.646, 8.85], [0.536, 7.417, 8.907], [10.607, 0.77, 11.925], [4.382, 4.26, 8.168], [9.456, 4.22, 9.603], [0.031, 8.687, 8.036], [7.431, 8.528, 7.612], [2.474, 9.683, 9.812], [3.766, 0.52, 11.749], [4.291, 9.12, 15.848], [0.649, 3.451, 6.287], [0.347, 5.81, 5.577], [7.179, 10.064, 10.076], [4.195, 2.248, 6.477], [9.213, 5.822, 5.892], [9.158, 5.789, 7.519], [6.005, 3.026, 11.863], [9.852, 1.128, 6.044], [1.258, 10.143, 11.928], [2.585, 5.161, 11.482], [8.248, 0.815, 6.216], [3.086, 7.684, 8.231], [8.273, 8.459, 6.197], [10.147, 2.132, 8.319], [0.35, 7.428, 15.745], [4.205, 3.364, 9.526], [3.798, 1.894, 9.036], [7.804, 0.78, 10.995], [2.292, 6.28, 10.358], [7.903, 6.886, 15.492], [9.869, 0.679, 21.307], [5.945, 9.516, 22.008], [0.901, 4.096, 17.618], [4.671, 2.373, 23.205], [6.144, 5.836, 21.695], [0.89, 2.285, 19.67], [9.758, 8.578, 15.558], [4.776, 3.86, 19.115], [10.411, 6.116, 14.773], [2.654, 6.427, 19.997], [4.188, 2.647, 15.668], [3.565, 7.399, 22.952], [10.61, 1.42, 13.414], [1.777, 4.049, 21.512], [6.038, 2.303, 21.665], [8.499, 0.636, 22.843], [1.107, 6.045, 21.495], [7.857, 1.882, 15.328], [8.544, 5.082, 18.228], [6.134, 2.801, 15.887], [3.325, 4.052, 22.815], [4.126, 9.354, 23.4], [9.598, 3.475, 20.977], [7.948, 6.503, 20.644], [0.706, 2.247, 21.772], [2.015, 1.021, 18.624], [6.744, 7.785, 22.497], [7.593, 5.624, 23.192], [4.531, 3.956, 21.17], [7.059, 4.022, 21.288], [6.087, 3.916, 17.51], [9.459, 9.157, 22.806], [1.87, 7.994, 22.042], [1.743, 5.954, 18.307], [2.628, 5.39, 15.468], [3.618, 7.204, 15.899], [9.891, 3.637, 18.981], [8.72, 7.258, 22.367], [8.881, 9.03, 19.918], [9.867, 2.306, 23.325], [10.738, 7.008, 17.352], [2.194, 2.382, 23.377], [2.295, 5.808, 23.256], [1.849, 0.39, 21.837], [5.594, 9.164, 19.571], [9.153, 7.033, 19.192], [2.01, 1.313, 16.656], [5.601, 5.798, 19.513], [10.956, 9.486, 21.244], [4.598, 7.426, 21.294], [10.308, 7.517, 20.901], [7.003, 5.779, 17.021], [6.882, 10.193, 23.583], [8.42, 5.564, 14.044], [3.678, -0.016, 18.238], [3.491, 4.98, 17.844], [2.95, 7.579, 17.752], [4.497, 7.433, 19.154], [2.615, 3.569, 16.613], [5.312, 6.862, 17.081], [8.631, 3.95, 22.69], [7.262, 9.333, 15.328], [7.162, 0.575, 21.278], [0.71, 10.066, 19.227], [4.996, 7.609, 13.878], [7.392, 2.389, 23.173], [10.023, 5.682, 22.703], [4.548, 0.577, 21.329], [4.75, 5.664, 23.214], [3.968, 0.54, 16.163], [3.424, 0.772, 22.976], [5.746, 2.1, 19.562], [9.35, 3.862, 13.857], [5.681, 9.217, 14.587], [9.279, 0.006, 19.024], [5.799, 1.046, 17.058], [1.81, 7.907, 15.308], [2.768, 0.795, 14.339], [1.238, 4.878, 14.208], [9.35, 2.259, 14.405], [5.285, 0.504, 14.344], [10.69, 5.51, 19.62], [1.254, 1.449, 14.914], [6.832, 4.441, 12.107], [10.181, 1.412, 15.752], [3.296, 2.629, 18.458], [8.628, 9.958, 17.278], [4.11, 1.268, 13.258], [4.843, 2.852, 12.954], [8.742, 1.057, 16.647], [5.401, 0.402, 18.897], [1.45, 3.212, 14.933]]}, "run_times": ["melt and quench of 2 cells with the learned potential PET-MAD, 64 runs (164 atoms): 2,013 to 5,082 s each on 4 vCPUs (AMD EPYC, Intel Xeon).", "r²SCAN relaxation, 128 runs (164 atoms): 107 to 628 s each on 16 vCPUs (AMD EPYC, Intel Xeon).", "HSE06 single point, 4 runs (164 atoms): 346 to 918 s each on 16 vCPUs (AMD EPYC, Intel Xeon)."]}